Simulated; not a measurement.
{"formula": "C12H12HgI2N2", "space_group": "P-1", "property": "orbital make-up of the electronic states", "method": {"name": "r²SCAN+rVV10, with Löwdin's projections of the states", "program": "our DFT code", "known_error": "In our tests on 61 crystals, our DFT code and VASP agreed within 0.05 eV on a centre and 1 point on a share nine times in ten, but another choice of orbitals often changes a share by 10 to 60% of itself, and typically moves a centre by 0.1 eV, or by 0.3 for an early metal's d and 0.7 for a metal's p."}, "notes": ["Our DFT code projects the states on free atoms' orbitals, made orthogonal by Löwdin's method, and our own script averages over energy, so counts and shares are approximate.", "A shell's centre is the mean energy of the middle 80% of its filled states, over all its element's atoms, and its marks are the means around their 10% and 90% points. Its count includes its share of the bonds, so a formally empty shell has one too.", "What a shell has below the lowest energy that is counted, as in the 2s bands of N, O and F, is left out, so its count can be short.", "Energies are from the valence-band top, and states are counted down to −12 eV, or −17 for Hg 5d. A shell may have gaps between its marks, so its centre is a mean and needn't be a level. Weight in a distant band can pull a mark far out, and the centre too.", "The shares of the highest filled and the lowest empty state are means over any states that are degenerate with them. Those within 0.3 eV can differ, since a flatter band nearby can outweigh that state.", "The rest of the states lies in shells that aren't named, such as most elements' outer s, or in no orbital, as between the atoms. Most metals' empty p shells aren't projected on, so their neighbours' counts and shares take in part of that weight.", "These states are calculated without spin–orbit coupling, which would split Hg 5d and I 5p.", "The remaining notes are on the crystal's structure and ground state.", "In a crystal of molecules, the gap in r²SCAN+rVV10 was typically 35 to 45% narrower than by G₀W₀ in our tests.", "With spin–orbit coupling a gap in r²SCAN+rVV10 is usually too narrow, so it needn't be nearer the real one than the gap without."], "caution": "The crystal's structure or ground state is in some doubt; see the notes after the results.", "values": {"filled_shells": {"N 2p": {"electrons_per_atom": 3.5, "centre_eV": -4.45, "lower_mark_eV": -9.2, "upper_mark_eV": -1.4}, "H 1s": {"electrons_per_atom": 0.7, "centre_eV": -5.53, "lower_mark_eV": -9.3, "upper_mark_eV": -3.2}, "Hg 5d": {"electrons_per_atom": 10.0, "centre_eV": -5.69, "lower_mark_eV": -6.1, "upper_mark_eV": -4.3}, "C 2p": {"electrons_per_atom": 2.7, "centre_eV": -5.09, "lower_mark_eV": -9.0, "upper_mark_eV": -1.7}, "I 5p": {"electrons_per_atom": 5.5, "centre_eV": -0.91, "lower_mark_eV": -3.0, "upper_mark_eV": -0.2}}, "shares_within_0.3_eV_of_the_valence_band_top_percent": {"I 5p": 89, "Hg 5d": 4, "N 2p": 3, "C 2p": 3, "the rest": 2}, "shares_within_0.3_eV_of_the_conduction_band_bottom_percent": {"C 2p": 69, "N 2p": 23, "H 1s": 2, "I 5p": 1, "the rest": 5}, "shares_of_the_highest_filled_state_percent": {"I 5p": 90, "Hg 5d": 4, "N 2p": 2, "C 2p": 2, "the rest": 1}, "shares_of_the_lowest_empty_state_percent": {"C 2p": 69, "N 2p": 23, "H 1s": 2, "I 5p": 1, "the rest": 5}}, "structure": {"cell": {"a": 7.862, "b": 10.273, "c": 9.886, "alpha": 69.35, "beta": 86.47, "gamma": 72.94}, "sites": [["N", "2i", 0.164, 0.3009, 0.4148], ["N", "2i", 0.2858, 0.5322, 0.2834], ["H", "2i", -0.0049, 0.1986, 0.9033], ["H", "2i", 0.0742, 0.014, 0.6682], ["H", "2i", 0.1028, 0.1254, 0.4006], ["H", "2i", 0.0982, 0.0195, 0.9048], ["H", "2i", 0.2028, 0.3727, 0.7159], ["H", "2i", 0.2264, 0.1254, 0.9314], ["H", "2i", 0.2531, 0.5632, 0.6117], ["H", "2i", 0.2385, 0.8584, 0.535], ["H", "2i", 0.3718, 0.6651, 0.1001], ["H", "2i", 0.4246, 0.8269, 0.2182], ["H", "2i", 0.4311, 0.8823, 0.4386], ["H", "2i", 0.445, 0.7366, 0.606], ["Hg", "2i", 0.2145, 0.3909, 0.1566], ["C", "2i", 0.1059, 0.1164, 0.6224], ["C", "2i", 0.1223, 0.177, 0.4749], ["C", "2i", 0.1121, 0.1287, 0.8715], ["C", "2i", 0.132, 0.1879, 0.7124], ["C", "2i", 0.1783, 0.3165, 0.648], ["C", "2i", 0.1952, 0.37, 0.4987], ["C", "2i", 0.2537, 0.5016, 0.4247], ["C", "2i", 0.2799, 0.5878, 0.498], ["C", "2i", 0.3467, 0.6454, 0.2138], ["C", "2i", 0.341, 0.7079, 0.4261], ["C", "2i", 0.376, 0.7357, 0.2804], ["C", "2i", 0.3672, 0.8015, 0.5045], ["I", "2i", 0.1611, 0.6231, 0.8811], ["I", "2i", 0.4557, 0.1401, 0.148]], "relaxed_in": "r²SCAN+rVV10", "starting_structure": "a measured one from the Crystallography Open Database"}, "ground_state": {"method": "r²SCAN+rVV10", "program": "our DFT code", "energy_above_hull_meV_per_atom": 178, "magnetic_order": "none"}, "notes_on_the_results": {"notes": ["The remaining notes are on the crystal's structure and ground state.", "The crystal's relaxation moved far from the starting structure.", "Its volume ends 7% smaller and its cell's a ends 7% shorter than in the measured structure from which it began. The calculation leaves out thermal and zero-point expansion."]}, "run_times": {"this_property": ["Our DFT code, r²SCAN+rVV10 single point with density of states (58 atoms, 36 k-points, 288-point k-mesh for the density of states): 3.2 min on 16 vCPUs (Intel Xeon)."]}}